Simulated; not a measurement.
{"material": "amorphous Ge₄₃Se₂₀Te₂₀S₁₇", "family": "infrared chalcogenide glasses", "design": {"base": "Ge", "second": "Te", "second_percent": 20, "third": "S", "third_percent": 17, "fourth": "Se", "fourth_percent": 20}, "nominal_atomic_percent": {"Ge": 43.0, "S": 17.0, "Se": 20.0, "Te": 20.0}, "method": "One cell of this glass, which learned potentials quenched from the melt and DFT then relaxed. One cell's values scatter about the glass's. The melts were cooled under a load, which was chosen to bring six trial glasses near their measured densities. So fast a quench leaves more disorder than a real glass has, and the composition may really crystallise or unmix. VASP then calculated the cells in r²SCAN+rVV10 at one k-point, without spin. A cell counts as relaxed if no force is over 0.15 eV/Å. A learned potential proposes how the ions follow a strain or a field, and directions in which it slides are pinned. That can leave one cell's modulus a fifth too high. The moduli are Voigt's averages, an upper bound. Neighbours are counted within 0.4 Å of the sum of their covalent radii but not across four-membered rings, and their means are over the atoms. The mean bond length averages each kind of bond's median. The formation energy is from the elements' crystals and molecules, whose runs had their own cutoff and k-meshes, with no correction. The electrons' responses are plain r²SCAN's. The spectrum is of independent electrons on a finer mesh, with the empty bands raised by HSE06's shift. Tauc's line is fitted where α is 100,000 to 400,000 per cm. The index is at 1550 nm, from that spectrum alone. The index leaves out the defects' absorption, below the Tauc gap or under 0.25 eV in r²SCAN. A nearly gapless cell's index can be a fifth from the others'.", "check_against_measurements": {"summary": "Against measurements on chalcogenide films and glasses, this method's mean error, and its root-mean-square error in a change, were: density 3% low and 4% (32 cases, and 1 with no value); Young's modulus 14% low and 20% (32 cases); index 7% high and 11% (18 cases); dielectric constant κ 4% high and 24% (8 cases, and 2 with no value); Tauc gap 22% low and 29% (27 cases). Over amorphous materials of all sorts, they were 1% high and 2% for 50 bond lengths, and 1% high and 13% for 53 coordination numbers. Between like materials the Tauc gap did no better than predicting no change. There were too few cases to judge dielectric constant κ. No formation energy or thermal conductivity was compared.", "properties": {"density": {"bar": "met", "least_change_taken_as_resolved": "10%"}, "Young's modulus": {"bar": "missed, with an error in a change of 20%, against a bar of 13% and 44% for predicting no change", "least_change_taken_as_resolved": "22%"}, "refractive index": {"bar": "missed, with an error in a change of 11%, against a bar of 3.5% and 22% for predicting no change", "least_change_taken_as_resolved": "13%"}, "mean bond length": {"bar": "missed, with an error in a change of 2.7% among films, against a bar of 2% and 22% for predicting no change", "least_change_taken_as_resolved": "4%"}, "mean coordination number": {"bar": "missed, with an error in a change of 13% (15% among films), against a bar of 10% and 69% for predicting no change", "least_change_taken_as_resolved": "17%"}}, "failed": {"Tauc gap, between like materials": "an error in a change of 29%, against a bar of 9% and 24% for predicting no change"}}, "atoms_in_the_cell": {"Ge": 43, "S": 17, "Se": 20, "Te": 20}, "density_g_per_cm3": 4.585, "youngs_modulus_gpa": 25.847, "mean_coordination": 2.82, "mean_bond_length_angstrom": 2.504, "formation_energy_ev_per_atom": -0.106, "bulk_modulus_gpa": 18.186, "shear_modulus_gpa": 10.231, "failures": [], "structure_from_the_learned_potential": {"cubic_cell_side_angstrom": 14.123, "positions_angstrom": {"Ge": [[9.708, 10.38, 11.012], [4.053, 1.411, 10.201], [11.711, 4.987, 7.67], [6.141, 12.862, 11.453], [9.768, 7.384, 6.676], [7.473, 4.573, 3.202], [13.064, 13.074, 13.59], [9.511, 5.89, 0.397], [3.689, 3.152, 2.686], [1.591, 3.765, 12.648], [14.108, 0.679, 10.814], [10.339, 10.714, 7.75], [12.666, 7.575, 1.015], [2.386, 7.619, 0.556], [9.534, 9.12, 1.748], [0.168, 5.167, 2.711], [2.052, 7.164, 7.147], [5.835, 3.949, 14.069], [6.64, 1.464, 1.883], [4.771, 9.156, 13.075], [14.037, 9.651, 7.27], [13.833, 4.272, 11.06], [7.215, 0.955, 5.49], [0.619, 13.61, 6.655], [4.719, 4.745, 8.606], [1.42, 8.795, 4.124], [9.681, 2.957, 11.221], [2.631, 6.873, 10.888], [11.166, 13.549, 5.299], [9.25, 13.967, 13.287], [5.403, 11.935, 1.74], [6.962, 5.037, 5.764], [8.073, 8.811, 12.276], [4.841, 9.925, 5.796], [0.46, 10.703, 1.023], [6.37, 7.841, 1.029], [7.809, 7.004, 9.495], [3.992, 13.167, 4.733], [12.601, 1.421, 13.016], [7.878, 3.539, 7.608], [3.892, 13.903, 8.293], [14.004, 1.83, 4.028], [11.39, 13.165, 2.352]], "S": [[13.873, 2.622, 9.573], [8.401, 6.954, 2.309], [3.783, 13.268, 2.517], [7.736, 9.733, 0.258], [12.202, 5.837, 2.327], [1.88, 9.293, 8.209], [3.197, 3.388, 9.435], [4.664, 1.917, 0.839], [3.041, 11.382, 5.582], [8.284, 12.274, 11.766], [8.597, 10.024, 8.984], [6.719, 1.589, 7.556], [6.124, 9.191, 11.248], [6.021, 2.261, 3.941], [10.708, 7.98, 14.054], [1.732, 6.729, 2.81], [2.43, 9.854, 1.489]], "Se": [[10.824, 0.714, 11.418], [10.39, 6.835, 8.931], [10.443, 5.471, 5.544], [4.668, 4.486, 6.282], [6.901, 4.463, 9.65], [3.418, 5.273, 12.496], [6.259, 12.912, 5.48], [12.948, 9.52, 2.34], [10.478, 9.433, 5.74], [4.318, 7.02, 9.18], [0.123, 4.144, 4.815], [2.641, 9.04, 11.829], [13.844, 7.699, 5.911], [8.034, 2.982, 0.746], [5.189, 5.189, 2.16], [3.585, 7.881, 5.212], [9.755, 12.936, 7.228], [0.168, 7.266, 13.542], [7.714, 6.453, 12.844], [0.17, 11.127, 12.833]], "Te": [[0.041, 13.127, 1.947], [10.228, 2.82, 8.491], [10.764, 11.833, 14.078], [1.437, 13.029, 9.036], [0.29, 6.471, 9.817], [4.46, 11.915, 13.365], [1.129, 3.275, 1.094], [6.347, 1.364, 11.502], [12.857, 1.268, 6.497], [9.528, 1.606, 4.637], [2.312, 1.216, 12.246], [11.595, 4.546, 12.318], [2.394, 1.053, 5.412], [7.65, 13.238, 1.861], [12.442, 10.283, 9.241], [11.324, 1.53, 1.338], [5.138, 11.829, 9.349], [13.666, 11.555, 5.463], [7.134, 7.473, 6.802], [5.915, 9.816, 3.145]]}}, "structure_relaxed_by_dft": {"cubic_cell_side_angstrom": 14.136, "positions_angstrom": {"Ge": [[9.698, 10.375, 10.941], [3.993, 1.371, 10.206], [11.687, 4.85, 7.684], [6.201, 12.818, 11.34], [9.767, 7.302, 6.711], [7.644, 4.517, 3.284], [13.108, 13.156, 13.601], [9.581, 5.952, 0.477], [3.56, 3.276, 2.857], [1.602, 3.796, 12.743], [14.07, 0.725, 10.904], [10.365, 10.655, 7.721], [12.714, 7.59, 1.027], [2.408, 7.648, 0.55], [9.6, 9.263, 1.702], [0.177, 5.145, 2.768], [2.08, 7.118, 7.144], [5.801, 4.163, 0.121], [6.575, 1.524, 1.836], [4.809, 9.125, 13.087], [13.972, 9.579, 7.24], [13.889, 4.288, 11.096], [7.151, 0.979, 5.446], [0.801, 13.46, 6.605], [4.725, 4.724, 8.596], [1.374, 8.784, 4.167], [9.663, 2.976, 11.226], [2.679, 6.876, 10.91], [11.267, 13.566, 5.326], [9.22, 13.994, 13.348], [5.426, 11.937, 1.649], [7.025, 5.004, 5.779], [8.116, 8.844, 12.304], [4.736, 10.044, 5.786], [0.501, 10.744, 1.071], [6.482, 7.825, 1.205], [7.733, 6.97, 9.521], [3.927, 13.295, 4.59], [12.579, 1.546, 13.099], [7.871, 3.453, 7.602], [3.63, 13.865, 8.321], [14.109, 1.811, 4.128], [11.356, 13.085, 2.386]], "S": [[13.912, 2.646, 9.597], [8.528, 7.137, 2.404], [3.761, 13.253, 2.356], [7.792, 9.821, 0.225], [12.229, 5.852, 2.359], [1.851, 9.288, 8.136], [3.177, 3.351, 9.377], [4.561, 2.078, 0.949], [2.92, 11.503, 5.426], [8.356, 12.289, 11.647], [8.572, 10.007, 8.925], [6.644, 1.542, 7.532], [6.17, 9.177, 11.239], [6.068, 2.385, 3.918], [10.774, 8.002, 14.061], [1.734, 6.723, 2.813], [2.472, 9.867, 1.521]], "Se": [[10.834, 0.754, 11.476], [10.345, 6.707, 8.978], [10.444, 5.389, 5.551], [4.709, 4.516, 6.261], [6.884, 4.415, 9.646], [3.502, 5.229, 12.467], [6.176, 12.959, 5.363], [12.987, 9.528, 2.36], [10.55, 9.309, 5.739], [4.35, 7.018, 9.172], [0.225, 4.163, 4.894], [2.659, 9.036, 11.83], [13.865, 7.56, 5.938], [7.984, 2.991, 0.656], [5.459, 5.361, 2.37], [3.596, 7.935, 5.192], [9.792, 12.877, 7.176], [0.183, 7.302, 13.539], [7.858, 6.47, 12.839], [0.255, 11.201, 12.897]], "Te": [[0.007, 13.163, 2.012], [10.183, 2.657, 8.508], [10.81, 11.866, 14.002], [1.215, 12.998, 9.288], [0.316, 6.515, 9.864], [4.53, 11.905, 13.272], [1.02, 3.193, 1.159], [6.329, 1.293, 11.452], [12.973, 1.226, 6.533], [9.489, 1.592, 4.678], [2.279, 1.232, 12.309], [11.582, 4.644, 12.214], [2.65, 1.406, 5.064], [7.646, 13.311, 1.893], [12.405, 10.103, 9.277], [11.174, 1.455, 1.358], [4.98, 11.797, 9.339], [13.434, 11.459, 5.48], [7.129, 7.449, 6.798], [6.043, 9.907, 3.185]]}}, "run_times": ["melt and quench on a learned NEP in LAMMPS, and an anneal on PET-MAD-S 1.6, 6 runs (100 atoms): 1,062 to 1,440 s each on 4 vCPUs (AMD EPYC).", "r²SCAN+rVV10 relaxation in VASP, 6 runs (100 atoms): 547 to 1,139 s each on 16 vCPUs (AMD EPYC, Intel Xeon).", "r²SCAN response to a field in VASP, 4 runs (100 atoms): 1,588 to 3,705 s each on 16 vCPUs (AMD EPYC, Intel Xeon).", "r²SCAN+rVV10 force constants in VASP, 4 runs (100 atoms): 409 to 715 s each on 16 vCPUs (AMD EPYC, Intel Xeon).", "r²SCAN+rVV10 elastic constants in VASP, 6 runs (100 atoms): 826 to 1,251 s each on 16 vCPUs (AMD EPYC, Intel Xeon).", "HSE06 levels in VASP, 4 runs (100 atoms): 188 to 462 s each on 16 vCPUs (AMD EPYC, Intel Xeon).", "r²SCAN optical spectrum in VASP, 4 runs (100 atoms): 416 to 670 s each on 16 vCPUs (AMD EPYC, Intel Xeon)."]}